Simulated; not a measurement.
{"formula": "MgRuAl", "space_group": "I4mm", "property": "plasma frequency and Fermi velocity", "method": {"name": "r²SCAN", "program": "The DFT code and BoltzTraP2 26.3.1", "known_error": "In our tests on 28 metals, its plasma frequencies missed the measured ones by 13% in the median and were mostly too high, most of all in the magnets Fe and FeSn, at 1.7 and 2.6 times the measured."}, "notes": ["BoltzTraP2 interpolated the bands from 387 irreducible k-points. The sums over the Fermi surface are at 300 K, without spin–orbit coupling. The plasma frequency is Drude's, unscreened. All electrons are taken to have one mean free path λ, which isn't calculated. Correlations that make electrons heavier are left out."], "values": {"plasma_frequency_eV": 4.48, "rms_fermi_velocity_1e5_m_per_s": 5.77, "resistivity_times_mean_free_path_1e-16_ohm_m2": 14.3, "lowest_plasma_frequency_eV": 4.23, "highest_plasma_frequency_eV": 4.93, "resistivity_times_mean_free_path_along_best_axis_1e-16_ohm_m2": 12.2, "resistivity_times_mean_free_path_along_worst_axis_1e-16_ohm_m2": 15.6}, "structure": {"cell": {"a": 3.167, "c": 9.21}, "sites": [["Mg", "2a", 0, 0, 0], ["Ru", "2a", 0, 0, 0.3253], ["Al", "2a", 0, 0, 0.7044]], "relaxed_in": "r²SCAN", "starting_structure": "a calculated one from the Alexandria database"}, "ground_state": {"method": "r²SCAN", "program": "dft", "energy_above_hull_meV_per_atom": 106, "magnetic_order": "none"}, "notes_on_the_results": {"notes": ["The plasma frequency is 4.23 eV in the ab plane and 4.93 along c, with a root mean square of 4.48. On their own k-mesh, these sums have 0.35 states per eV and atom at the Fermi level.", "The resistivity times λ is 15.6 × 10⁻¹⁶ Ω m² in the ab plane and 12.2 along c, with a harmonic mean of 14.3."]}, "run_times": {"this_property": ["r²SCAN single point with band energies, 3 runs (3 atoms, 864 k-points): from 10 s (bands at 320 k-points) to 12 s (bands at 161 k-points) on 4 vCPUs (Intel Xeon), summing to 33 s.", "BoltzTraP2, band interpolation and Boltzmann transport, 2 runs (3 atoms, 3 bands): 4 s (161 irreducible k-points) and 4 s (387 irreducible k-points) on 4 vCPUs (AMD EPYC).", "Together these used 2.7 vCPU-minutes."]}}